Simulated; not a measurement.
{"formula": "Zn5Te4S", "space_group": "Imm2", "property": "point defect", "of": {"defect": "Li on Zn's site", "site": ["Zn", "2a", 0, 0, 0]}, "method": {"name": "r²SCAN+rVV10 supercell at one k-point, searched from several starting structures in PBEsol, corrected for its size, and set against HSE06's band edges", "program": "VASP 6.6.1, with our DFT code for the band edges and the permittivity, and pydefect 0.10.1 for the correction", "known_error": "Twenty-four acceptors' levels were 0.26 eV from measured ones on average, and mostly too deep; formation energies were 0.5 eV off for Schottky and Frenkel pairs, nearly all in halides, and a like calculation of neutral oxygen vacancies was 0.8 eV off."}, "notes": ["Only the nearest neighbours are listed, so longer bonds may be left out.", "The remaining notes are on the crystal's structure and ground state.", "The gap in r²SCAN+rVV10 is typically 20 to 30% too narrow, by our tests.", "With spin–orbit coupling a gap in r²SCAN+rVV10 is usually too narrow, so it needn't be nearer the real one than the gap without."], "caution": "Some of these results are doubtful; see the notes after them.", "structure": {"cell": {"a": 4.204, "b": 21.059, "c": 5.909}, "sites": [["Zn", "2a", 0, 0, 0], ["Zn", "4d", 0, 0.2007, 0.0522], ["Zn", "4d", 0, 0.4113, 0.0535], ["Te", "4d", 0, 0.0953, 0.2894], ["Te", "4d", 0, 0.3048, 0.2916], ["S", "2b", 0, 0.5, 0.2928]], "relaxed_in": "r²SCAN+rVV10", "starting_structure": "a calculated one, made by putting other elements into a structure from the Materials Project or the Crystallography Open Database and relaxing it with the learned potential PET-OMat"}, "values": {"host_band_gap_eV": 1.97, "stable_charges": [0, -1], "transition_levels": [{"charges": "0/-1", "above_valence_band_eV": 0.05, "below_conduction_band_eV": 1.92, "kind": "shallow acceptor"}], "formation_energy_with_fermi_level_at_valence_band_top_eV": {"0": 0.44, "-1": 0.49}, "formation_energy_with_fermi_level_in_mid_gap_eV": -0.49, "growth_for_these_energies": {"favours_the_defect": "most", "chemical_potentials_from_elements_at_0_K_eV": {"Li": -1.83, "Zn": -1.07}, "in_equilibrium_with": ["the phases into which the crystal would decompose, in its place", "elemental Te", "solid ZnS from the Materials Project", "solid ZnTe from the Materials Project", "solid Li₂S from the Materials Project"]}}, "ground_state": {"method": "r²SCAN+rVV10", "program": "our DFT code", "energy_above_hull_meV_per_atom": 30, "magnetic_order": "none"}, "notes_on_the_results": {"notes": ["Charges from +1 to −1 were calculated, in a supercell of 50 atoms whose images lie 10.3 Å apart. There, at one mean-value k-point, away from Γ, VASP relaxed twelve defect structures with PBEsol, and then, with r²SCAN+rVV10, the best at each charge that the defect held. A relaxation stops, often at its first step in the second functional, once it is predicted to gain under 4 meV more in the first or 8 meV in the second, and that gain is counted. One that runs out of steps may have up to 50 meV left. The size correction (after Kumagai and Oba) uses a static permittivity of 10.1 to 10.5 by axis. Of three sites it is on the one that is lowest at a charge of −1, by 0.36 and 0.52 eV in PBEsol. Its other charges were started only there, and on another site its levels may differ.", "Aligned by the mean electrostatic potential, HSE06's valence-band top lies 0.25 eV below r²SCAN+rVV10's, and its conduction-band bottom 0.25 eV above r²SCAN+rVV10's, whose gap is 1.46 eV with the supercell's settings. These values leave out spin–orbit coupling, which narrows the ground state's gap by 0.16 eV. Unless it is said below, a deep level stays put while those edges move, so its depth changes by that edge's shift.", "The level (0/−1) is shallow: no deeper state of its hole was found by a search that began in PBEsol, and a hydrogen-like model with a calculated band mass of 0.38 free-electron masses binds it by roughly 0.049 eV.", "At a charge of −1, it has 2 S at 2.50 Å and 2 Te at 2.73 Å, where Zn had 2 S at 2.43 Å and 2 Te at 2.64 Å.", "These energies put the crystal 30 meV per atom above its competing phases of other formulas, which is within the functional's error, so it is taken as level with them, which narrows the chemical potentials' range or fixes them.", "With the Fermi level at the valence-band top, the formation energy is 2.70 eV at a charge of +1. By these runs that charge is never stable, and in a larger cell the defect may not keep it.", "With the Fermi level less than 1.48 eV below the conduction-band bottom its energy is below zero, so it would form until it had pushed the Fermi level back."]}, "run_times": {"this_property": ["Our DFT code, r²SCAN single point, 2 runs (10 atoms): 11 s (40 k-points) and 23 s (200 k-points) on 4 vCPUs (AMD EPYC).", "Our DFT code, r²SCAN single point with band energies, 3 runs (10 atoms): from 10 s (40 k-points, bands at 8 k-points) to 23 s (40 k-points, bands at 60 k-points) on 4 vCPUs, summing to 46 s.", "Our DFT code, HSE06 single point with band energies (10 atoms, 48 k-points, bands at 1 k-point): 91 s on 16 vCPUs (AMD EPYC).", "Our DFT code, r²SCAN DFPT Γ-point phonons, permittivity and Born charges with their ground state (10 atoms, 64 k-points, 432-point k-mesh for the density and further k-points of its own for the field's response): 7.2 min on 4 vCPUs (Intel Xeon Platinum 8488C).", "pydefect, finite-size charge corrections, 11 runs: 2 s each on 4 vCPUs (AMD EPYC), summing to 22 s.", "Its runs, timed or not, include those on the perfect crystal, and any on an element, but not those behind its hull of competing phases."]}}